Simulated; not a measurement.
{"formula": "ScGa7N8", "space_group": "Cm", "property": "point defect", "of": {"defect": "Ga on Sc's site"}, "method": {"name": "HSE06 supercell at one k-point, with the atoms relaxed from where r²SCAN left them after a search in PBEsol, and corrected for its size, with r²SCAN's changes of energy in a larger supercell of 128 atoms", "program": "VASP 6.6.1, with our DFT code for the band gap and the permittivities, and pydefect 0.10.1 for the correction", "known_error": "This sort of defect wasn't checked systematically, but donors' levels deeper than 0.1 eV were 0.3 eV from measured ones on average, and anion vacancies' 0.5 eV; those tests had no larger supercell and no relaxation in the hybrid."}, "notes": ["Charges from +2 to −2 were calculated, in a supercell of 64 atoms whose images lie 10.0 Å apart. There, at one mean-value k-point, away from Γ, VASP relaxed 23 defect structures with PBEsol, and then, with r²SCAN, the best at each charge that the defect held. A relaxation stops, often at its first step in the second functional, once it is predicted to gain under 4 meV more in the first or 8 meV in the second, and that gain is counted. One that runs out of steps may have up to 50 meV left. The size correction (after Kumagai and Oba) uses a static permittivity of 10.1 to 11.2 by axis.", "An electron that might trap itself beside it wasn't sought. Only the nearest neighbours are listed, so longer bonds may be left out.", "The remaining notes are on the crystal's structure and ground state.", "The gap in r²SCAN is typically 20 to 30% too narrow, by our tests."], "caution": "Some of these results are doubtful; see the notes after them.", "values": {"host_band_gap_eV": 3.38, "stable_charges": [0], "transition_levels": []}, "structure": {"cell": {"a": 10.434, "b": 6.445, "c": 7.64, "beta": 133}, "sites": [["Sc", "2a", 0, 0, 0], ["Ga", "2a", 0.0884, 0, 0.6671], ["Ga", "2a", 0.504, 0, 0.0043], ["Ga", "2a", 0.5812, 0, 0.6645], ["Ga", "4b", 0.2518, 0.2526, 0.5012], ["Ga", "4b", 0.338, 0.248, 0.1709], ["N", "2a", 0.1984, 0, 0.9997], ["N", "2a", 0.2771, 0, 0.6679], ["N", "2a", 0.6937, 0, 0.0023], ["N", "2a", 0.7623, 0, 0.6538], ["N", "4b", 0.027, 0.2599, 0.1763], ["N", "4b", 0.4406, 0.2518, 0.5021]], "relaxed_in": "r²SCAN", "starting_structure": "an ordered model of a disordered alloy, made by putting other elements into a structure from the Materials Project or the Crystallography Open Database and relaxing it with the learned potential PET-OMat"}, "ground_state": {"method": "r²SCAN", "program": "our DFT code", "energy_above_hull_meV_per_atom": 71, "magnetic_order": "none"}, "notes_on_the_results": {"notes": ["VASP then relaxed the perfect cell and two of the defect's structures in HSE06, on the same lattice. The perfect cell's atoms moved by up to 0.01 Å, which gained 0.00 eV, and the defect's structures were given the same moves beforehand. The valence-band top is the perfect cell's highest level, moved by r²SCAN's step from its k-point to the true top, and the gap of 3.4 eV is HSE06's by our DFT code.", "With r²SCAN, VASP also relaxed the states that are stable or nearly so in a larger supercell, of 128 atoms whose images lie 12.3 Å apart, and corrected them likewise. That changed their energies by −0.02 eV at 0. HSE06 wasn't run in that cell, and its energies at those charges are given the same changes.", "The defect is neutral at every Fermi level, with no level found in the gap. No positive state was found to be stable in the gap. No negative state was found to be stable in the gap.", "Counting from the valence-band top, the study from r²SCAN's energies, in the same gap, has no level in the gap.", "At a charge of 0, it has 4 N at 1.94 Å, where Sc had 4 N at 2.04 to 2.07 Å.", "The defect's own relaxation in HSE06 gained 0.02 eV at +2 and 0.01 eV at 0.", "HSE06 often makes so wide a gap too narrow, by a few tenths of an eV or, in the widest, by over 2 eV, so levels may lie further from one edge or both than is given, and one just inside the true gap may be missed."]}, "run_times": {"this_property": ["Our DFT code, r²SCAN single point (16 atoms, 45 k-points): 11 s on 4 vCPUs (Intel Xeon 6975P-C).", "Our DFT code, HSE06 single point with band energies (16 atoms, 45 k-points, bands at 5 k-points): 92 s on 16 vCPUs (AMD EPYC).", "Our DFT code, r²SCAN single point with band energies (16 atoms, 100 k-points, bands at 4 k-points): 21 s on 4 vCPUs (AMD EPYC).", "Our DFT code, r²SCAN DFPT Γ-point phonons, permittivity and Born charges with their ground state (16 atoms, 96 k-points, further k-points of its own for the field's response): 2.6 min on 4 vCPUs (AMD EPYC 9R45).", "pydefect, finite-size charge corrections, 24 runs: 1 to 3 s each on 4 vCPUs (AMD EPYC), summing to 49 s.", "Its runs, timed or not, include those on the perfect crystal, and the semilocal search for the defect's structures."]}}